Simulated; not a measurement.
{"formula": "Ba2CuZnO4", "space_group": "P4/mmm", "property": "magnetic ordering temperature, exchange couplings and magnons", "method": {"name": "r²SCAN linear response, with a classical Monte Carlo", "program": "Our DFT code and UppASD 6.0.2"}, "notes": ["The spins are turned slightly, with all the electrons free to relax, and the energy is mapped on E = −Σ J e·e over pairs of unit vectors, so a positive J favours parallel spins.", "The magnons are from linear spin-wave theory without anisotropy.", "The response leaves out the U with which the crystal was relaxed.", "The Curie–Weiss temperature is much rougher than an ordering temperature, and can have the wrong sign where couplings compete.", "A coupling's neighbours are the number of such pairs that an atom of its first site has, on average.", "With the same couplings, quantum spins S would have mean-field and Curie–Weiss temperatures (S + 1)/S times as large as these classical ones.", "The remaining notes are on the crystal's structure and ground state.", "In our tests on ten oxides and oxychlorides of divalent Cu, the gap in r²SCAN with a U missed measured ones by 0.4 eV on average, and was from 1.0 too narrow to 0.4 too wide.", "r²SCAN+U can choose the wrong magnetic order, or give one to a crystal that really has none."], "caution": "Some of these results are doubtful; see the notes after them.", "values": {"neel_temperature_K": 199, "mean_field_temperature_K": 418, "curie_weiss_temperature_K": -333, "model_keeps_the_order": true, "magnon_bandwidth_meV": 522, "fastest_magnon_speed_km_per_s": 160, "slowest_magnon_speed_km_per_s": 7.6, "mean_spins_with_what_they_induce_μB": {"Cu": 0.61}, "chief_couplings": [{"pair": "Cu–Cu", "distance_Å": 3.9, "neighbours": 4, "spins": "opposed", "J_meV": -21.2}, {"pair": "Cu–Cu", "distance_Å": 5.51, "neighbours": 4, "spins": "parallel", "J_meV": 7.8}, {"pair": "Cu–Cu", "distance_Å": 7.79, "neighbours": 4, "spins": "parallel", "J_meV": -5.9}, {"pair": "Cu–Cu", "distance_Å": 8.71, "neighbours": 8, "spins": "opposed", "J_meV": -1.8}, {"pair": "Cu–Cu", "distance_Å": 9.23, "neighbours": 2, "spins": "opposed", "J_meV": -0.02}, {"pair": "Cu–Cu", "distance_Å": 11.02, "neighbours": 4, "spins": "parallel", "J_meV": 1.9}]}, "structure": {"cell": {"a": 3.897, "c": 9.233}, "sites": [["Ba", "2g", 0, 0, 0.2034], ["Cu", "1c", 0.5, 0.5, 0], ["Zn", "1d", 0.5, 0.5, 0.5], ["O", "2f", 0, 0.5, 0], ["O", "2h", 0.5, 0.5, 0.311]], "relaxed_in": "r²SCAN+U (U = 3 eV on Cu)", "starting_structure": "a calculated one from the Alexandria database"}, "ground_state": {"method": "r²SCAN+U", "program": "our DFT code", "energy_above_hull_meV_per_atom": 78, "magnetic_order": "antiferromagnetic"}, "repeats": [{"of": "the spins' linear response", "report": ["Exchange couplings from the energies of collinear orders, by VASP with r²SCAN, with the relaxed crystal held. 14 runs were made, in cells of up to 32 atoms, of which 11 are left out, for moments that changed their sizes or directions. The k-meshes have 16 to 25 points. Its runs started from the ground state's filling of the orbitals, as the first code's did. Each moment's size is set against that in the ground state's own order, as the first code found it.", "That leaves too few to fix the couplings, so there are no values. Spins that turn over or change size with their order don't follow a Heisenberg model.", "VASP was started from the filling of the orbitals that our DFT code found for the ground state, and only runs that kept it count, so that filling isn't checked. Too few of VASP's runs both finished and kept the ground state's moments to fix the couplings."]}], "notes_on_the_results": {"notes": ["In this calculation it is an insulator.", "All of one atom's couplings add up to: Cu +108 meV. In such a sum each counts as positive where it favours this order. The model fades them out between 7 and 14 Å, and each sum is of the faded ones, though the chief couplings are given whole. In the model, parallel spins lie 97 meV per spin above this order, with the structure held.", "In the model this order is stable against every small turn, so no spiral, canting or other order lies lower.", "In one direction its order has next to no stiffness, since its layers or chains are hardly coupled or since couplings cancel, and a lone layer or chain of such spins never quite orders. So the Monte Carlo's figure is only an estimate: the temperature at which the order spreads across the finite sample that was simulated, or across one of its layers. Whether and where the real crystal orders would depend on its anisotropy and on quantum fluctuations, which are left out.", "The response is on a k-mesh of 147 points, with a smearing of 0.05 eV.", "On Cu, r²SCAN's magnons are probably too high, as Sr₂CuO₂Cl₂'s are by nearly half."]}, "run_times": {"this_property": ["Our DFT code, r²SCAN single point (16 atoms, 75 k-points, spin-polarised, light settings): 26 s on 4 vCPUs (AMD EPYC).", "Our DFT code, r²SCAN single point with exchange couplings (16 atoms, 147 k-points, spin-polarised): 2.2 min on 16 vCPUs (Intel Xeon).", "UppASD, classical Heisenberg Monte Carlo temperature scan with the model's ground state and spin waves (2 spins and 78 couplings per cell, supercells of some thousands of spins): 3.3 min on 2 vCPUs (AMD EPYC).", "Together these used 43 vCPU-minutes."]}}